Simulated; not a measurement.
{"formula": "BaPd2S4", "space_group": "P2_1/m", "property": "relaxed structure and formation energy", "method": {"name": "r²SCAN", "program": "dft", "known_error": "On compounds other than oxides and halides in our tests, it missed measured formation enthalpies by 0.06 eV per atom and volumes by 1.6% on average. Its competing phases and elements may have used any of our builds. Put on one zero, their energies agreed within 0.13 meV per atom in nine of ten, but about one magnetic run in fifty ended in another state."}, "notes": ["A learned potential took the relaxation's first steps, and DFT finished it. No distortion of lower symmetry was looked for, except any that an order of spins or orbitals brings, so the crystal may be unstable against one.", "The hull is built from a list of measured and predicted phases of these elements, in the same method. Most of those were relaxed by a learned potential and then loosely by DFT, which in a few left the potential's cell as it was.", "In our tests the cohesive energies of 22 transition metals missed by 0.4 eV per atom on average, and a compound carries its elements' errors in proportion.", "A label such as Pd1 counts that element's sites, in the structure's order.", "Our list of phases has no other structure of this formula, so none was compared."], "structure": {"cell": {"a": 6.753, "b": 6.82, "c": 7.269, "beta": 110.05}, "sites": [["Ba", "2e", 0.285, 0.25, 0.4945], ["Pd", "2a", 0, 0, 0], ["Pd", "2e", 0.517, 0.25, 0.0109], ["S", "2e", 0.0263, 0.25, 0.7876], ["S", "2e", 0.7964, 0.25, 0.5094], ["S", "4f", 0.3675, 0.0046, 0.1443]], "relaxed_in": "r²SCAN", "before_relaxation": {"source": "a calculated one from the Materials Project", "space_group": "P2_1/m", "cell": {"a": 6.769, "b": 6.826, "c": 7.296, "beta": 110.21}, "sites": [["Ba", "2e", 0.2832, 0.25, 0.4935], ["Pd", "2a", 0, 0, 0], ["Pd", "2e", 0.5168, 0.25, 0.0106], ["S", "2e", 0.0252, 0.25, 0.7884], ["S", "2e", 0.7952, 0.25, 0.5119], ["S", "4f", 0.3672, 0.0045, 0.1426]]}}, "values": {"formation_energy_eV_per_atom": -1.008, "energy_above_hull_meV_per_atom": 0, "cohesive_energy_eV_per_atom": 4.16, "band_gap_eV": 1.07, "gap_is_direct": false, "least_direct_gap_eV": 1.29, "density_g_per_cm3": 5.05, "volume_Å3_per_atom": 22.46, "magnetic_order": "none", "dimensions_of_bonding": 3, "is_polar": false, "nearest_neighbours_Å": {"S–S": 2.09, "Pd–S": 2.33, "Ba–S": 3.18}, "neighbours": {"Ba": "9 S at 3.18 to 3.45 Å", "Pd1": "4 S (2 at 2.34 and 2 at 2.35 Å) [PdS₄ square]", "Pd2": "5 S (2 at 2.33, 2 at 2.34 and 1 at 3.15 Å) [PdS₄ square, angles 86 to 96°; 1 more S at 3.46 Å]", "S1": "1 S at 2.09 Å, 3 Pd (2 at 2.35 and 1 at 3.15 Å) and 1 Ba at 3.18 Å", "S2": "1 S at 2.09 Å and 4 Ba (1 at 3.34, 1 at 3.42 and 2 at 3.45 Å)", "S3": "3 Pd (1 at 2.33 and 2 at 2.34 Å) and 2 Ba at 3.25 and 3.34 Å"}, "shortest_distances_of_other_pairs_Å": {"Pd–Pd": 3.41, "Ba–Pd": 3.54}, "lowest_mixture_of_other_formulas": [{"formula": "PdS", "space_group": "P4_2/m", "share_of_atoms": 0.571, "formation_energy_eV_per_atom": -0.467, "structure_is_from": "the Materials Project"}, {"formula": "BaS2", "space_group": "C2/c", "share_of_atoms": 0.429, "formation_energy_eV_per_atom": -1.672, "structure_is_from": "the Materials Project"}], "energy_above_that_mixture_meV_per_atom": -24}, "notes_on_the_results": {"notes": ["Through its 9 S, Ba shares faces with 2 Ba and 1 Pd, edges with 2 Ba and 1 Pd, and corners with 4 Ba and 10 Pd. Through its 4 S, Pd1 shares edges with 2 Pd, and corners with 6 Ba and 4 Pd (Pd–S–Pd 93 to 105°). Through its 5 S, Pd2 shares a face with 1 Ba, edges with 1 Ba and 4 Pd, and corners with 4 Ba and 2 Pd (Pd–S–Pd 105°).", "The formation energy is relative to bcc Ba, fcc Pd (ferromagnetic in r²SCAN, unlike the real metal; the moments lower that metal by about 10 meV per Pd atom) and orthorhombic S₈.", "The relaxed crystal is itself among the listed phases, one from the Materials Project, and the Materials Project or the COD lists a sample in its space group.", "No moments survive from a start with parallel spins.", "The band gap is indirect, from a point near k = (0.29, 0.22, 0.14) to the zone-boundary point k = (0.5, 0, −0.5). The least direct gap lies at a point near k = (0.47, 0, −0.42). Here k is in the reciprocal axes of the conventional cell.", "At its size, the gap in r²SCAN is typically 20 to 40% too narrow, by our tests, and can be under half the real one."]}, "run_times": {"relaxation_and_ground_state": ["r²SCAN single point, 2 runs (14 atoms): 15 s (120 k-points) and 18 s (36 k-points, spin-polarised) on 4 vCPUs.", "r²SCAN relaxation (14 atoms, 36 k-points, 5 steps): 12 s on 16 vCPUs (Intel Xeon).", "r²SCAN single point with band energies, 3 runs (14 atoms, 36 k-points): from 11 s (bands at 37 k-points) to 36 s (bands at 94 k-points) on 4 vCPUs, summing to 62 s.", "Together these used 9.5 vCPU-minutes."]}}